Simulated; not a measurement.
{"formula": "Sc4MgRh2Ga", "space_group": "R-3m", "property": "orbital make-up of the electronic states", "method": {"name": "r²SCAN, with Löwdin's projections of the states", "program": "our DFT code", "known_error": "In our tests on 61 crystals, our DFT code and VASP agreed within 0.05 eV on a centre and 1 point on a share nine times in ten, but another choice of orbitals often changes a share by 10 to 60% of itself, and typically moves a centre by 0.1 eV, or by 0.3 for an early metal's d and 0.7 for a metal's p."}, "notes": ["Our DFT code projects the states on free atoms' orbitals, made orthogonal by Löwdin's method, and our own script averages over energy, so counts and shares are approximate.", "A shell's centre is the mean energy of the middle 80% of its filled states, over all its element's atoms, and its marks are the means around their 10% and 90% points. Its count includes its share of the bonds, so a formally empty shell has one too.", "Energies are from the Fermi level, and states are counted down to −12 eV, or −17 for Sc 3d, Ga 4s and Ga 4p. A shell may have gaps between its marks, so its centre is a mean and needn't be a level. Weight in a distant band can pull a mark far out, and the centre too.", "Densities of states are of both spins, and are converged to about 5%, except beside narrow peaks and in dips. Those at the Fermi level are averaged over about 0.1 eV, so beside a steep edge they take in its tail.", "The rest of the states lies in shells that aren't named, such as most elements' outer s, or in no orbital, as between the atoms. Most metals' empty p shells aren't projected on, so their neighbours' counts and shares take in part of that weight.", "The d shell of Sc is wide enough to take in part of the neighbours' states, so its weight in the filled states and at the Fermi level can be too high."], "structure": {"cell": {"a": 4.677, "c": 23.164}, "sites": [["Sc", "6c", 0, 0, 0.1274], ["Sc", "6c", 0, 0, 0.378], ["Mg", "3a", 0, 0, 0], ["Rh", "6c", 0, 0, 0.2536], ["Ga", "3b", 0, 0, 0.5]], "relaxed_in": "r²SCAN", "starting_structure": "a calculated one from the Alexandria database"}, "values": {"filled_shells": {"Sc 3d": {"electrons_per_atom": 1.9, "centre_eV": -1.97, "lower_mark_eV": -3.9, "upper_mark_eV": -0.3}, "Rh 4d": {"electrons_per_atom": 8.4, "centre_eV": -2.65, "lower_mark_eV": -3.4, "upper_mark_eV": -1.7}, "Ga 4s": {"electrons_per_atom": 1.3, "centre_eV": -6.66, "lower_mark_eV": -7.7, "upper_mark_eV": -2.4}, "Ga 4p": {"electrons_per_atom": 2.8, "centre_eV": -2.37, "lower_mark_eV": -4.2, "upper_mark_eV": -0.6}}, "states_at_the_fermi_level_per_eV_per_atom": 0.54, "mean_states_per_eV_per_atom_in_ranges_from_the_fermi_level": {"−1.5 to 0 eV": 0.58, "−0.3 to 0 eV": 0.55, "0 to 0.3 eV": 0.58, "0 to 1.5 eV": 1.03}, "shares_at_the_fermi_level_percent": {"Sc 3d": 56, "Rh 4d": 14, "Ga 4p": 5, "Ga 4s": 1, "the rest": 24}, "states_at_the_fermi_level_per_eV_per_atom_of_its_element": {"Sc 3d": 0.6, "Rh 4d": 0.3, "Ga 4s": 0.041, "Ga 4p": 0.23}}, "ground_state": {"method": "r²SCAN", "program": "our DFT code", "energy_above_hull_meV_per_atom": 89, "magnetic_order": "none"}, "notes_on_the_results": {"notes": ["Within 1.5 eV of the Fermi level the density of states, per eV and atom and averaged over about 0.1 eV, is highest (1.68) at +1.10 eV. Within 1.5 eV of the Fermi level it is lowest (0.22) at the lower end of that range."]}, "run_times": {"this_property": ["Our DFT code, r²SCAN single point with density of states (8 atoms, 9×9×9 k-mesh, 17×17×17 k-mesh for the density of states): 25 s on 16 vCPUs (AMD EPYC)."]}}